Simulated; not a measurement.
{"formula": "InGa2Sn", "space_group": "Pmmn", "property": "electric field gradients and quadrupole couplings", "method": {"name": "r²SCAN", "program": "dft", "known_error": "In our tests on 74 crystals, 83 quadrupole couplings of various elements lay typically 10% from the measured ones, and within 25% four times in five, though small ones can be far off."}, "notes": ["The gradients are for atoms at rest. Vzz is the tensor's principal value of largest size. A coupling is the size of eQVzz/h, for the isotope's tabulated quadrupole moment Q (Stone, IAEA, INDC(NDS)-0833, 2021). A site's number counts its element's sites in the structure's order.", "Spin–orbit coupling is left out, which can move the gradients at and beside In and Sn. In our tests it moved some heavy elements' by next to nothing, and Bi's in Bi₂Se₃ by over half.", "The remaining notes are on the crystal's structure and ground state.", "r²SCAN puts grey tin, the reference for Sn, about 0.1 eV per atom too far below white tin, the metal (against the real difference in Mehl et al., arXiv:2010.07168). So a metal's formation energy can be about 0.1 eV too high for each Sn atom, as our fit to measured intermetallics also finds, with a wide scatter. That changes its energy above the hull only where elemental Sn is a competing phase."], "caution": "Some of these results are doubtful; see the notes after them.", "values": {"sites": {"In": {"Vzz_1e21_V_per_m2": -7.11, "asymmetry": 0.43, "isotope": "115In", "quadrupole_coupling_size_MHz": 133, "highest_NQR_line_MHz": 21.8}, "Ga1": {"Vzz_1e21_V_per_m2": -3.01, "asymmetry": 0.61, "Vzz_axis": "along c", "isotope": "69Ga", "quadrupole_coupling_size_MHz": 12.4, "highest_NQR_line_MHz": 6.59}, "Ga2": {"Vzz_1e21_V_per_m2": -5.44, "asymmetry": 0.71, "Vzz_axis": "along c", "isotope": "69Ga", "quadrupole_coupling_size_MHz": 22.5, "highest_NQR_line_MHz": 12.2}, "Sn": {"Vzz_1e21_V_per_m2": 9.16, "asymmetry": 0.4}}}, "structure": {"origin_choice": 2, "cell": {"a": 3.707, "b": 5.571, "c": 8.883}, "sites": [["In", "2a", 0.25, 0.25, -0.059], ["Ga", "2a", 0.25, 0.25, 0.4093], ["Ga", "2b", 0.25, 0.75, 0.8068], ["Sn", "2b", 0.25, 0.75, 0.3417]], "relaxed_in": "r²SCAN", "starting_structure": "a calculated one from the Alexandria database"}, "ground_state": {"method": "r²SCAN", "program": "dft", "energy_above_hull_meV_per_atom": 116, "magnetic_order": "none"}, "notes_on_the_results": {"notes": ["By Löwdin's projections, Ga1's p orbital along the axis of Vzz holds 0.71 electrons, and the two across it 0.63 each on average; Ga2's p orbital along the axis of Vzz holds 0.70 electrons, and the two across it 0.58 each on average. These counts move charge from anions to cations, so they compare only between sites with like neighbours, and to about 0.03 electron. In our tests an imbalance of under 0.2 electron followed the gradient poorly.", "At In and Sn, a coarser mesh of k-points may change the gradient by up to a quarter, or by 0.04 × 10²¹ V/m² where it is small.", "The remaining notes are on the crystal's structure and ground state.", "The crystal's relaxation moved far from the starting structure."]}, "run_times": {"this_property": ["r²SCAN single point with electric field gradients, 2 runs (8 atoms): 8 s (960 k-points) and 49 s (2,156 k-points) on 16 vCPUs.", "r²SCAN single point (8 atoms, 504 k-points): 43 s on 4 vCPUs (Intel Xeon).", "Together these used 18 vCPU-minutes."]}}